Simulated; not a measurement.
{"formula": "TiNbGe2As2", "space_group": "P4mm", "property": "plasma frequency and Fermi velocity", "method": {"name": "r²SCAN", "program": "The DFT code and BoltzTraP2 26.3.1", "known_error": "In our tests on 28 metals, its plasma frequencies missed the measured ones by 13% in the median and were mostly too high, most of all in the magnets Fe and FeSn, at 1.7 and 2.6 times the measured."}, "notes": ["BoltzTraP2 interpolated the bands from 455 irreducible k-points. The sums over the Fermi surface are at 300 K, without spin–orbit coupling. The plasma frequency is Drude's, unscreened. All electrons are taken to have one mean free path λ, which isn't calculated. Correlations that make electrons heavier are left out."], "values": {"plasma_frequency_eV": 3.33, "rms_fermi_velocity_1e5_m_per_s": 4.97, "resistivity_times_mean_free_path_1e-16_ohm_m2": 23.5, "lowest_plasma_frequency_eV": 1.9, "highest_plasma_frequency_eV": 3.85, "resistivity_times_mean_free_path_along_best_axis_1e-16_ohm_m2": 18.0, "resistivity_times_mean_free_path_along_worst_axis_1e-16_ohm_m2": 59.5}, "structure": {"cell": {"a": 3.564, "c": 7.929}, "sites": [["Ti", "1a", 0, 0, 0], ["Nb", "1b", 0.5, 0.5, 0.4717], ["Ge", "2c", 0.5, 0, 0.7373], ["As", "1a", 0, 0, 0.3409], ["As", "1b", 0.5, 0.5, 0.1199]], "relaxed_in": "r²SCAN", "starting_structure": "a calculated one from the Open Quantum Materials Database"}, "ground_state": {"method": "r²SCAN", "program": "dft", "energy_above_hull_meV_per_atom": 61, "magnetic_order": "none"}, "notes_on_the_results": {"notes": ["The plasma frequency is 3.85 eV in the ab plane and 1.90 along c, with a root mean square of 3.33. On their own k-mesh, these sums have 0.29 states per eV and atom at the Fermi level.", "The resistivity times λ is 18.0 × 10⁻¹⁶ Ω m² in the ab plane and 59.5 along c, with a harmonic mean of 23.5."]}, "run_times": {"this_property": ["r²SCAN single point with band energies, 4 runs (6 atoms, 432 k-points): from 14 s (bands at 75 k-points) to 36 s (bands at 320 k-points) on 4 vCPUs (AMD EPYC), summing to 1.7 min.", "r²SCAN single point with band energies (6 atoms, 432 k-points, bands at 455 k-points): 11 s on 16 vCPUs (AMD EPYC).", "BoltzTraP2, band interpolation and Boltzmann transport, 3 runs (6 atoms, 4 bands): from 4 s (75 irreducible k-points) to 6 s (455 irreducible k-points) on 4 vCPUs (AMD EPYC), summing to 14 s.", "Together these used 11 vCPU-minutes."]}}